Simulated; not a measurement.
{"formula": "RbTl2UI6", "space_group": "R3", "property": "refractive index and optical absorption", "method": {"name": "r²SCAN+U by independent particles, moved to HSE06's gap, without excitons, local fields, phonons or spin–orbit coupling", "program": "dft", "known_error": "We have no test on magnets, and in our tests on 54 other crystals with direct gaps over 1.2 eV, it missed the refractive index measured below the gap by 3% on average."}, "notes": ["Spin–orbit coupling, which is left out, splits a partly filled f shell, and may change the gap and this spectrum markedly.", "The onsets share the error of HSE06's gap. We have no test on such magnets, and in our tests on four magnetic dioxides of actinides HSE06 missed the measured gap by 0.3 eV on average.", "Coordinates of k are in the reciprocal axes of the conventional cell.", "The remaining notes are on the crystal's structure and ground state.", "The ground state's moments on uranium are the spins alone, without the orbital moments that spin–orbit coupling brings. The real moments on uranium, and their order, may be quite different, or they may vanish.", "In our tests on UO₂, CeO₂ and CeF₃, the gap in r²SCAN+U was about 1 to 3 eV too narrow (against the measured gaps in Chen and Kaltsoyannis, J. Phys. Chem. C 126, 11426, 2022; Lukens et al., Chemical Science, 2023; and Itoh et al., Journal of Luminescence, 2009).", "With spin–orbit coupling a gap in r²SCAN+U is usually too narrow, so it needn't be nearer the real one than the gap without.", "r²SCAN+U can choose the wrong magnetic order, or give one to a crystal that really has none."], "caution": "The crystal's structure or ground state is in some doubt; see the notes after the results.", "values": {"refractive_index_at_long_wavelengths": 1.96, "electronic_permittivity": 3.86, "refractive_index_at_589_nm": 2.05, "refractive_index_at_589_nm_by_polarisation": {"across c": 2.06, "along c": 2.04}, "birefringence_at_long_wavelengths": 0.017, "birefringence_at_589_nm": 0.02, "abbe_number": 13, "onset_of_direct_absorption_at_1_per_μm_eV": 3.05, "onset_above_band_gap_eV": 0.06, "onset_of_direct_absorption_at_10_per_μm_eV": 3.3, "direct_absorption_at_589_nm_per_μm": 0, "efficiency_of_an_ideal_solar_cell_0.5_μm_thick_by_direct_absorption_percent": 3.5}, "structure": {"cell": {"a": 8.762, "c": 22.82}, "sites": [["Rb", "3a", 0, 0, 0], ["Tl", "3a", 0, 0, 0.1956], ["Tl", "3a", 0, 0, 0.7095], ["U", "3a", 0, 0, 0.5118], ["I", "9b", 0.0478, 0.3497, 0.1036], ["I", "9b", 0.0586, 0.6812, 0.2655]], "relaxed_in": "r²SCAN+U (U = 1 eV on uranium)", "starting_structure": "a calculated one from the Alexandria database"}, "ground_state": {"method": "r²SCAN+U", "program": "dft", "energy_above_hull_meV_per_atom": 32, "magnetic_order": "ferromagnetic", "kind_of_order_is_decided_in_this_method": false}, "notes_on_the_results": {"notes": ["Every transition is moved up by 0.58 eV, which makes the least direct gap 3.05 eV, as in HSE06. The band gap in HSE06 is 2.98 eV, and without phonons nothing is absorbed between the two.", "The transition across r²SCAN+U's least direct gap, at the zone-boundary point k = (0.5, 0, 0.5), is weak: its Kane energy 2|p|²/m is 0.23 eV, as a mean over polarisations (0.15 across c and 0.37 along c). That is summed over the 3 transitions within about 0.03 eV of the lowest. The first transition at that point whose mean Kane energy is 1 eV or more lies 1.75 eV higher.", "Up to 10 eV, the mean ε₂, smoothed by 0.1 eV, has peaks of 1.1 at 3.3 eV, 7.2 at 5.4 eV and 4.3 at 7.6 eV.", "Sunlight (AM1.5G) offers 2.0 mA/cm² above the band gap of 2.98 eV, of which a film 500 nm thick on a mirror, with no reflection at its front, absorbs 1.4 by direct transitions. With only the radiative loss of a perfect absorber with that gap, a film's efficiency would be 3.5%.", "In a magnet one shift for all transitions is crude, and those within an ion's own shell, which colour many such crystals, are missing. With Tl and uranium, spin–orbit coupling could lower the edge by anything from almost nothing to about 1.2 eV, and no value from this spectrum is corrected for that. If p, d or f levels of Tl, uranium and I form a band edge, spin–orbit coupling mixes them, which can brighten a weak or forbidden transition, though not one that parity forbids. r²SCAN+U misplaces the f levels of uranium, so the transitions from or to them are unreliable.", "The remaining notes are on the crystal's structure and ground state.", "The magnetic order is undecided, since the lowest states are too close to rank with confidence. The spins lie 8.8 Å or more apart and hardly couple, so they would be paramagnetic at all but the lowest temperatures.", "The gap depends on the order: in r²SCAN+U and on the same k-points, another state, with opposed spins and no net moment, has a gap that is 0.08 eV wider."]}, "run_times": {"this_property": ["HSE06 single point with band energies (10 atoms, 16 k-points, bands at 2 k-points, spin-polarised): 14 min on 16 vCPUs (Intel Xeon).", "HSE06 single point with band energies (10 atoms, 16 k-points, bands at 2 k-points, spin-polarised): 3.8 min on 32 vCPUs (Intel Xeon).", "PBEsol+U single point, 4 runs (10 atoms, 9 k-points, spin-polarised): 26 s to 5.8 min each on 4 vCPUs (Intel Xeon), summing to 14 min.", "PBEsol+U search for the lowest filling of the orbitals (10 atoms, 9 k-points, spin-polarised, light settings): 12 min on 4 vCPUs (Intel Xeon).", "r²SCAN+U single point with independent-particle optics, 2 runs (10 atoms, 128 k-points, spin-polarised): 4.0 min (1 k-point for the optics, 37 empty bands) and 17 min (94 empty bands, k·p interpolation between the k-points) on 16 vCPUs (Intel Xeon).", "Together these used 13 vCPU-hours."]}}